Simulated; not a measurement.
{"formula": "CsMnNpS3", "space_group": "P2_1/m", "property": "magnetic ground state among collinear orders", "method": {"name": "r²SCAN+rVV10", "program": "dft", "known_error": "On compounds of Ce, Yb and the actinides in our tests, it told rightly whether a magnet has a net moment or is an antiferromagnet in 29 of 41, and gave moments to 30 of 43 that have no magnetic order."}, "notes": ["The moments are spins alone, and a site's is that within a sphere whose radius is about 0.4 of its atom's shortest bond.", "A label such as S1 counts that element's sites, in the structure's order.", "The values with spin–orbit coupling rest on a further run, with no atom moved and the spins started along c. All the others leave it out. A small change in an actinide's spin doesn't show that the coupling matters little.", "A partly filled 5f shell has several states in r²SCAN, and a calculation can end in one that is up to 0.1 eV per atom above the lowest, with another gap and another ranking of the magnetic orders.", "The moments on neptunium are the spins alone, without the orbital moment, which opposes the spin and is usually as large or larger. The real moments on neptunium, and their order, may be quite different, or they may vanish.", "r²SCAN puts the filled 5f levels of neptunium too high and the empty ones too low, so the real gap may be much wider than r²SCAN's.", "With spin–orbit coupling a gap in r²SCAN+rVV10 is usually too narrow, so it needn't be nearer the real one than the gap without."], "caution": "Some of these results are doubtful; see the notes after them.", "values": {"magnetic_order": "antiferromagnetic", "kind_of_order_is_decided_in_this_method": true, "net_moment_μB_per_formula_unit": 0.0, "site_moments_μB": {"Mn": [3.91, -3.91], "Np": [3.54, -3.54], "S1": [0.07, -0.07]}, "with_spin_orbit": {"sizes_of_spin_moments_μB": {"Mn": 3.9, "Np": 3.39}}, "without_it_on_the_same_k_points": {"sizes_of_spin_moments_μB": {"Mn": 3.91, "Np": 3.54}}, "list_of_orders": [{"order": "spins opposed in all of the Mn–Mn pairs at 2.99 Å, all of the Mn–Np pairs at 3.44 Å, none of the Np–Np pairs at 4.05 Å and 2/3 of the Mn–Np pairs at 7.46 Å", "energy_meV_per_magnetic_atom": -260}, {"order": "spins opposed in all of the Mn–Mn pairs at 2.99 Å, all of the Mn–Np pairs at 3.44 Å, none of the Np–Np pairs at 4.05 Å and all of the Mn–Np pairs at 7.46 Å", "energy_meV_per_magnetic_atom": -260}, {"order": "the ground state's order (spins opposed in all of the Mn–Mn pairs at 2.99 Å, all of the Mn–Np pairs at 3.44 Å, all of the Np–Np pairs at 4.05 Å and none of the Mn–Np pairs at 7.46 Å)", "energy_meV_per_magnetic_atom": -250}, {"order": "Mn opposed to Np (spins opposed in none of the Mn–Mn pairs at 2.99 Å, all of the Mn–Np pairs at 3.44 Å, none of the Np–Np pairs at 4.05 Å and all of the Mn–Np pairs at 7.46 Å)", "energy_meV_per_magnetic_atom": -148}, {"order": "parallel spins", "energy_meV_per_magnetic_atom": 0}]}, "structure": {"cell": {"a": 9.371, "b": 4.113, "c": 9.735, "beta": 109.25}, "sites": [["Cs", "2e", 0.2073, 0.25, 0.2376], ["Mn", "2e", 0.0788, 0.25, 0.602], ["Np", "2e", 0.6692, 0.25, 0.1462], ["S", "2e", 0.126, 0.25, 0.8532], ["S", "2e", 0.53, 0.25, 0.8485], ["S", "2e", 0.8179, 0.25, 0.4605]], "relaxed_in": "r²SCAN+rVV10", "starting_structure": "a calculated one from the Alexandria database"}, "ground_state": {"method": "r²SCAN+rVV10", "program": "dft", "energy_above_hull_meV_per_atom": 28}, "notes_on_the_results": {"notes": ["By their coarse meshes of k-points, the list's energies can be several meV off.", "Spins are opposed in all of the Mn–Mn pairs at 2.90 Å and in all of the Mn–Np pairs at 3.46 Å. The spins form alternating (010) layers, 2.1 Å apart.", "This is the lowest state found from 26 collinear starts. The list's distances and energies, per Mn or Np atom, are from rougher runs with fewer k-points, on the structure relaxed from parallel spins. With the two compared states relaxed and with the full k-points, this state lies 267 meV per Mn or Np atom below parallel spins. The order that is lowest in the list was relaxed too, and ended clearly higher. The list leaves out further states, from −250 up. In the list, the state at 0 is a metal.", "Parallel spins stay a metal, where this order has a gap. They may have missed a filling of the orbitals that would give them one too, so the difference between the two may not be a coupling of the spins."]}}